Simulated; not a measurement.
{"material": "R-3m MoB₂(10-11) on Fm-3m ScSb(100)", "family": "joints between two conductors", "design": {"substrate": "ScSb", "film": "MoB2", "fit": 1}, "method": "One abrupt interface between two stoichiometric slabs in vacuum, at 0 K, with the film strained to the substrate. Indices are on the axes of each space group's standard setting. Each crystal was relaxed beforehand in r²SCAN+rVV10 in VASP. The learned potential PET-MAD ranked its faces and endings, and with D3 chose the arrangement, and but for magnetic metals and some other magnets set the film's thinning and inner displacements and each slab's far face, which DFT holds as they are. r²SCAN+rVV10 in our DFT code (PAW, 480 eV, dipole correction) relaxed up to 6 Å on each side of the interface, and the same atoms of each slab alone, for up to three pairs of endings. The values are those of the pair with the highest work of separation less the cost of its two cuts, which is the potential's less what the bare slabs gain in DFT.", "check_against_measurements": {"summary": "The works were compared with published values for 30 pairs. The 6 pairs of solid elements, whose values rest on estimated surface energies, were 0.27 J/m² off (root mean square), but the 24 of a metal on a carbide, nitride or boride, mostly measured as liquid drops and then raised by 28% (the median by which the solid metals' calculated surface energies exceed their liquids' measured surface tensions), were 1.3 J/m² too high on average, and their differences hardly beat predicting none (1.15 against 1.26 J/m²). The work functions of 41 faces, nearly all of elements, were 0.31 eV off, and 0.11 eV too low on average. Works between other compounds, and the distance, are unchecked. About a fifth of the library was added after this comparison: most of its magnets, ordered alloys and semimetals, every crystal of over 24 atoms, and those with Pr, Nd or a noble gas.", "properties": {"work of separation": {"bar": "missed, with an error in a change of 1.18 J/m², against a bar of 0.45 and 1.44 for predicting no change", "least_change_taken_as_resolved": "1.45 J/m²"}, "contact potential": {"bar": "missed, with an error in a change of 0.41 eV, against a bar of 0.30 and 0.82 for predicting no change", "least_change_taken_as_resolved": "0.45 eV"}}}, "warnings": ["Nothing tests how far the two crystals would react in time, or whether this interface could be grown. Other faces, endings or oxygen contents can give very different values."], "substrate": {"formula": "ScSb", "space_group": "Fm-3m", "lattice_lengths_A": [5.872, 5.872, 5.872], "face": "(100)", "cells_in_the_ending": 1, "outer_planes_before_relaxing": "ScSb, ScSb at 2.9 Å", "on_the_relaxed_bare_face": "each element's outermost atom lies at a depth of 0.0 Å for Sb and 0.3 Å for Sc", "bare_work_function_eV": 4.3}, "film": {"formula": "MoB2", "space_group": "R-3m", "lattice_lengths_A": [3.009, 3.009, 20.905], "face": "(10-11)", "cells_in_the_ending": 1, "outer_planes_before_relaxing": "MoB, MoB at 0.8 Å, B at 1.3 Å, B at 2.2 Å", "on_the_relaxed_bare_face": "each element's outermost atom lies at a depth of 0.0 Å for B and 0.1 Å for Mo", "note": "The lattice lengths are the unstrained crystal's, and the bare levels the strained film's.", "bare_work_function_eV": 4.41}, "fit": "5 cells of MoB₂(10-11) on 6 of ScSb(100), with [2-31-1] along [011], in 103.4 Å² and 198 atoms; the film is strained by −0.1% and −2.1% in the plane and +0.6% along its normal", "values": {"work_of_separation_J_per_m2": 2.52, "shortest_distance_across_A": 2.36, "contact_potential_eV": 0.11}, "standard_errors": {}, "definitions": {"work_of_separation_J_per_m2": "The energy to part the interface into two relaxed slabs, with the film still strained.", "shortest_distance_across_A": "The shortest distance between an atom of the substrate and one of the film.", "contact_potential_eV": "The film's work function less the substrate's, on the bare faces that join."}, "search": ["the learned potential PET-MAD, with D3's dispersion, relaxed 30 placings of 3 pairs of endings, and has a work of separation of 2.76 J/m² for this one", "ScSb ends, before relaxing and in one cell of its face, in ScSb, ScSb at 2.9 Å", "MoB₂ ends, before relaxing and in one cell of its face, in MoB, MoB at 0.8 Å, B at 1.3 Å, B at 2.2 Å"], "other_endings": ["in the same DFT with MoB₂ ending in B, MoB at 0.5 Å, MoB at 1.2 Å, B at 1.7 Å, which ranks 0.36 J/m² behind: contact potential +0.84 eV and work of separation 1.99 J/m², with a bare work function of 5.14 eV for MoB₂ and B–Sb nearest across (its joined cell's furthest atom, of Sb, moved 0.35 Å)", "in the same DFT with MoB₂ ending in B, B at 0.9 Å, MoB at 1.4 Å, MoB at 2.1 Å, which ranks 0.64 J/m² behind: contact potential +0.93 eV and work of separation 1.92 J/m², with a bare work function of 5.23 eV for MoB₂ and B–Sc nearest across (its joined cell's furthest atom, of Sc, moved 1.16 Å)"], "bonding": "shortest distance across 2.36 Å (B–Sb, the film's atom first); contacts within 1.17 times their covalent radii and 0.7 Å of both atoms' shortest: B–Sb 1.9 per nm² at 2.36–2.42 Å, B–Sc 6.8 per nm² at 2.42–2.93 Å, Mo–Sb 13.5 per nm² at 2.75–3.21 Å, Mo–Sc 10.6 per nm² at 2.86–3.17 Å", "structure": {"cell_A": [[8.304, 0.0, 0.0], [0.0, 12.456, 0.0], [0.0, 0.0, 38.4]], "symbols": "Sc Sb Sc Sb Sc Sb Sc Sb Sc Sb Sc Sb Sc Sb Sc Sb Sc Sb Sc Sb Sc Sb Sc Sb Sc Sb Sc Sb Sc Sb Sc Sb Sc Sb Sc Sb Sc Sb Sc Sb Sc Sb Sc Sb Sc Sb Sc Sb B B B Mo Mo B B B B Mo Mo B B B B Mo Mo B B B B Mo Mo B B B B Mo Mo B B B B Mo Mo B B B B Mo Mo B B B B Mo Mo B B B B Mo Mo B B B B Mo Mo B B B B Mo Mo B B B B Mo Mo B B B B Mo Mo B B B B Mo Mo B B B B Mo Mo B B B B Mo Mo B B B B Mo Mo B B B B Mo Mo B B B B Mo Mo B B B B Mo Mo B B B B Mo Mo B B B B Mo Mo B B B B Mo Mo B B B B Mo Mo B B B B Mo Mo B", "substrate_atoms": 48, "positions_from_the_learned_potential_A": [[2.07, 2.08, 7.89], [8.3, 0.01, 7.59], [0.0, 0.0, 10.63], [2.08, 2.08, 10.72], [2.09, 2.09, 13.58], [0.01, 12.44, 13.5], [8.16, 12.44, 16.32], [2.08, 1.86, 16.55], [2.07, 6.24, 7.89], [8.3, 4.16, 7.59], [0.0, 4.15, 10.63], [2.08, 6.23, 10.72], [2.06, 6.22, 13.57], [8.3, 4.16, 13.59], [0.56, 4.17, 16.45], [2.23, 6.52, 16.47], [2.07, 10.39, 7.89], [8.3, 8.31, 7.59], [0.0, 8.31, 10.63], [2.08, 10.38, 10.72], [2.07, 10.37, 13.63], [0.0, 8.31, 13.76], [8.12, 8.34, 16.85], [2.04, 10.52, 16.82], [6.23, 2.08, 7.89], [4.15, 0.01, 7.59], [4.15, 0.0, 10.63], [6.23, 2.08, 10.72], [6.22, 2.09, 13.54], [4.13, 12.45, 13.52], [4.26, 0.23, 16.34], [6.42, 2.24, 16.38], [6.23, 6.24, 7.89], [4.15, 4.16, 7.59], [4.15, 4.15, 10.63], [6.23, 6.23, 10.72], [6.26, 6.25, 13.67], [4.16, 4.18, 13.61], [4.16, 4.02, 16.53], [6.49, 5.86, 16.94], [6.23, 10.39, 7.89], [4.15, 8.31, 7.59], [4.15, 8.31, 10.63], [6.23, 10.38, 10.72], [6.19, 10.33, 13.57], [4.13, 8.28, 13.7], [4.56, 8.25, 16.68], [6.08, 10.55, 16.42], [7.2, 3.6, 30.81], [7.99, 4.87, 30.27], [2.29, 3.21, 29.34], [4.18, 1.99, 29.3], [0.08, 2.84, 29.02], [1.96, 1.64, 28.82], [7.85, 4.97, 28.38], [6.97, 3.75, 27.49], [1.25, 2.09, 27.08], [3.08, 0.92, 26.79], [0.68, 4.24, 26.45], [2.52, 3.06, 26.15], [6.75, 3.89, 25.76], [7.53, 5.17, 24.89], [1.8, 3.51, 24.5], [3.64, 2.34, 24.22], [7.88, 3.16, 23.83], [1.42, 1.99, 23.55], [7.31, 5.32, 23.17], [6.43, 4.1, 22.3], [0.71, 2.45, 21.9], [2.55, 1.27, 21.58], [0.13, 4.59, 21.26], [1.98, 3.42, 20.95], [6.21, 4.23, 20.56], [6.99, 5.52, 19.71], [1.23, 3.93, 19.27], [3.07, 2.71, 19.08], [7.3, 3.54, 18.71], [0.87, 2.38, 18.54], [5.54, 1.11, 30.81], [6.33, 2.38, 30.27], [0.63, 0.72, 29.34], [2.52, 11.96, 29.3], [6.72, 0.35, 29.02], [0.3, 11.6, 28.82], [6.19, 2.48, 28.38], [5.31, 1.26, 27.49], [7.89, 12.05, 27.08], [1.42, 10.88, 26.79], [7.32, 1.74, 26.45], [0.86, 0.57, 26.15], [5.09, 1.4, 25.76], [5.87, 2.68, 24.89], [0.14, 1.02, 24.5], [1.98, 12.31, 24.22], [6.22, 0.67, 23.83], [8.06, 11.96, 23.55], [5.64, 2.82, 23.16], [4.77, 1.61, 22.27], [7.36, 12.41, 21.91], [0.9, 11.24, 21.6], [6.78, 2.1, 21.25], [0.34, 0.92, 20.96], [4.55, 1.75, 20.51], [5.29, 3.04, 19.62], [7.93, 1.42, 19.34], [1.47, 0.21, 18.99], [5.78, 1.01, 18.75], [7.57, 12.31, 18.66], [3.88, 11.07, 30.81], [4.67, 12.34, 30.27], [7.27, 10.68, 29.34], [0.86, 9.46, 29.3], [5.06, 10.31, 29.02], [6.94, 9.11, 28.82], [4.53, 12.44, 28.38], [3.65, 11.23, 27.49], [6.23, 9.56, 27.08], [8.07, 8.39, 26.79], [5.66, 11.71, 26.45], [7.5, 10.53, 26.15], [3.43, 11.37, 25.76], [4.21, 0.19, 24.89], [6.78, 10.98, 24.5], [0.32, 9.82, 24.22], [4.56, 10.63, 23.83], [6.4, 9.47, 23.55], [3.98, 0.34, 23.16], [3.11, 11.58, 22.27], [5.69, 9.92, 21.93], [7.54, 8.75, 21.62], [5.12, 12.06, 21.25], [6.97, 10.87, 21.01], [2.93, 11.72, 20.48], [3.7, 0.55, 19.55], [6.26, 11.36, 19.41], [8.13, 10.23, 19.09], [4.13, 10.94, 18.66], [5.97, 9.72, 18.58], [2.22, 8.58, 30.81], [3.01, 9.85, 30.27], [5.61, 8.19, 29.34], [7.51, 6.97, 29.3], [3.4, 7.82, 29.02], [5.28, 6.62, 28.82], [2.87, 9.95, 28.38], [1.99, 8.74, 27.49], [4.57, 7.07, 27.08], [6.4, 5.9, 26.79], [4.0, 9.22, 26.45], [5.84, 8.04, 26.15], [1.77, 8.88, 25.76], [2.55, 10.16, 24.89], [5.12, 8.49, 24.5], [6.96, 7.33, 24.22], [2.9, 8.14, 23.83], [4.74, 6.98, 23.55], [2.33, 10.31, 23.15], [1.45, 9.09, 22.27], [4.01, 7.43, 21.92], [5.86, 6.25, 21.64], [3.45, 9.59, 21.24], [5.3, 8.4, 21.0], [1.25, 9.22, 20.5], [2.05, 10.51, 19.62], [4.59, 8.87, 19.33], [6.39, 7.62, 19.16], [2.38, 8.45, 18.67], [4.18, 7.28, 18.85], [0.56, 6.09, 30.81], [1.35, 7.36, 30.27], [3.95, 5.7, 29.34], [5.84, 4.48, 29.3], [1.74, 5.33, 29.02], [3.62, 4.13, 28.82], [1.21, 7.46, 28.38], [0.32, 6.25, 27.49], [2.91, 4.58, 27.08], [4.74, 3.41, 26.79], [2.34, 6.73, 26.45], [4.18, 5.55, 26.15], [0.11, 6.38, 25.76], [0.89, 7.66, 24.89], [3.46, 6.0, 24.5], [5.3, 4.84, 24.22], [1.24, 5.65, 23.83], [3.08, 4.48, 23.55], [0.66, 7.82, 23.17], [8.09, 6.6, 22.3], [2.35, 4.93, 21.93], [4.2, 3.75, 21.62], [1.77, 7.08, 21.26], [3.61, 5.89, 21.03], [7.88, 6.75, 20.56], [0.3, 8.06, 19.55], [2.86, 6.33, 19.42], [4.75, 5.22, 19.16], [0.66, 6.02, 18.73], [2.58, 4.86, 18.44]], "relaxed_positions_A": [[2.07, 2.08, 7.89], [8.3, 0.01, 7.59], [0.0, 0.0, 10.63], [2.08, 2.08, 10.72], [2.1, 2.09, 13.58], [0.01, 12.44, 13.54], [8.15, 12.49, 16.41], [2.08, 1.94, 16.55], [2.07, 6.24, 7.89], [8.3, 4.16, 7.59], [0.0, 4.15, 10.63], [2.08, 6.23, 10.72], [2.09, 6.24, 13.6], [8.31, 4.17, 13.53], [0.42, 4.14, 16.35], [2.2, 6.43, 16.49], [2.07, 10.39, 7.89], [8.3, 8.31, 7.59], [0.0, 8.31, 10.63], [2.08, 10.38, 10.72], [2.08, 10.38, 13.64], [0.0, 8.32, 13.73], [8.16, 8.34, 16.83], [2.04, 10.49, 16.84], [6.23, 2.08, 7.89], [4.15, 0.01, 7.59], [4.15, 0.0, 10.63], [6.23, 2.08, 10.72], [6.23, 2.09, 13.55], [4.15, 12.46, 13.53], [4.18, 0.18, 16.39], [6.35, 2.22, 16.41], [6.23, 6.24, 7.89], [4.15, 4.16, 7.59], [4.15, 4.15, 10.63], [6.23, 6.23, 10.72], [6.25, 6.24, 13.66], [4.17, 4.18, 13.6], [4.16, 4.04, 16.54], [6.49, 5.92, 16.94], [6.23, 10.39, 7.89], [4.15, 8.31, 7.59], [4.15, 8.31, 10.63], [6.23, 10.38, 10.72], [6.21, 10.36, 13.59], [4.16, 8.29, 13.65], [4.52, 8.21, 16.63], [6.1, 10.52, 16.46], [7.2, 3.6, 30.88], [7.99, 4.87, 30.33], [2.28, 3.21, 29.41], [4.18, 1.99, 29.37], [0.07, 2.84, 29.09], [1.95, 1.63, 28.89], [7.84, 4.96, 28.44], [6.96, 3.75, 27.56], [1.24, 2.09, 27.15], [3.08, 0.92, 26.86], [0.67, 4.23, 26.51], [2.51, 3.05, 26.22], [6.75, 3.89, 25.83], [7.53, 5.17, 24.96], [1.8, 3.51, 24.57], [3.64, 2.34, 24.29], [7.87, 3.16, 23.9], [1.41, 1.99, 23.62], [7.31, 5.31, 23.22], [6.42, 4.1, 22.34], [0.72, 2.44, 21.97], [2.55, 1.26, 21.65], [0.13, 4.59, 21.3], [1.97, 3.41, 21.02], [6.21, 4.22, 20.6], [6.97, 5.52, 19.73], [1.22, 3.9, 19.33], [3.07, 2.7, 19.14], [7.31, 3.52, 18.76], [0.87, 2.36, 18.6], [5.53, 1.11, 30.88], [6.33, 2.38, 30.33], [0.62, 0.71, 29.41], [2.52, 11.95, 29.37], [6.72, 0.35, 29.09], [0.29, 11.6, 28.89], [6.18, 2.47, 28.44], [5.3, 1.26, 27.56], [7.89, 12.05, 27.15], [1.42, 10.88, 26.86], [7.32, 1.74, 26.51], [0.85, 0.56, 26.22], [5.09, 1.4, 25.83], [5.86, 2.68, 24.96], [0.13, 1.01, 24.57], [1.98, 12.31, 24.29], [6.21, 0.67, 23.9], [8.05, 11.96, 23.62], [5.65, 2.81, 23.22], [4.76, 1.6, 22.33], [7.37, 12.4, 21.97], [0.89, 11.23, 21.66], [6.79, 2.09, 21.28], [0.33, 0.92, 21.03], [4.55, 1.74, 20.56], [5.28, 3.04, 19.65], [7.93, 1.42, 19.38], [1.47, 0.2, 19.1], [5.76, 1.0, 18.8], [7.56, 12.29, 18.75], [3.87, 11.07, 30.88], [4.67, 12.34, 30.33], [7.26, 10.68, 29.41], [0.86, 9.46, 29.37], [5.05, 10.31, 29.09], [6.94, 9.11, 28.89], [4.52, 12.44, 28.44], [3.64, 11.23, 27.56], [6.23, 9.56, 27.15], [8.06, 8.39, 26.86], [5.66, 11.71, 26.51], [7.5, 10.53, 26.22], [3.43, 11.36, 25.83], [4.2, 0.19, 24.96], [6.78, 10.98, 24.57], [0.31, 9.82, 24.29], [4.55, 10.63, 23.9], [6.39, 9.46, 23.62], [3.99, 0.33, 23.22], [3.1, 11.58, 22.32], [5.69, 9.92, 21.98], [7.53, 8.74, 21.66], [5.12, 12.05, 21.29], [6.97, 10.87, 21.06], [2.93, 11.71, 20.55], [3.68, 0.55, 19.59], [6.26, 11.34, 19.45], [8.14, 10.21, 19.16], [4.12, 10.94, 18.72], [5.95, 9.74, 18.68], [2.21, 8.58, 30.88], [3.0, 9.85, 30.33], [5.6, 8.19, 29.41], [7.5, 6.97, 29.37], [3.39, 7.82, 29.09], [5.28, 6.62, 28.89], [2.86, 9.95, 28.44], [1.98, 8.73, 27.56], [4.56, 7.07, 27.15], [6.4, 5.9, 26.86], [3.99, 9.22, 26.51], [5.84, 8.04, 26.22], [1.77, 8.87, 25.83], [2.54, 10.15, 24.96], [5.12, 8.49, 24.57], [6.96, 7.32, 24.29], [2.89, 8.14, 23.9], [4.73, 6.97, 23.62], [2.33, 10.29, 23.21], [1.44, 9.09, 22.33], [4.03, 7.42, 21.99], [5.86, 6.24, 21.7], [3.45, 9.58, 21.28], [5.29, 8.39, 21.07], [1.25, 9.21, 20.56], [2.04, 10.5, 19.66], [4.59, 8.87, 19.38], [6.39, 7.64, 19.2], [2.39, 8.45, 18.74], [4.19, 7.28, 18.85], [0.55, 6.09, 30.88], [1.34, 7.36, 30.33], [3.94, 5.7, 29.41], [5.84, 4.48, 29.37], [1.73, 5.33, 29.09], [3.61, 4.12, 28.89], [1.2, 7.46, 28.44], [0.32, 6.24, 27.56], [2.9, 4.58, 27.15], [4.74, 3.41, 26.86], [2.33, 6.72, 26.51], [4.17, 5.55, 26.22], [0.1, 6.38, 25.83], [0.88, 7.66, 24.96], [3.46, 6.0, 24.57], [5.3, 4.83, 24.29], [1.23, 5.65, 23.9], [3.07, 4.48, 23.62], [0.67, 7.81, 23.22], [8.08, 6.59, 22.34], [2.36, 4.92, 21.98], [4.2, 3.75, 21.68], [1.78, 7.07, 21.3], [3.63, 5.89, 21.08], [7.89, 6.73, 20.6], [0.3, 8.05, 19.6], [2.87, 6.34, 19.45], [4.75, 5.21, 19.19], [0.66, 6.0, 18.78], [2.57, 4.83, 18.59]], "largest_force_eV_per_A": 0.037}, "run_times": ["structure search with the learned potential PET-MAD and D3 (198 atoms): 567 s on 16 vCPUs (AMD EPYC).", "r²SCAN+rVV10 relaxation of a slab in our DFT code, 7 runs (48 to 198 atoms): 58 to 1,454 s each on 16 vCPUs (AMD EPYC, Intel Xeon).", "r²SCAN+rVV10 single point of a slab in our DFT code (198 atoms): 241 s on 60 vCPUs (Intel Xeon).", "r²SCAN+rVV10 single point of a slab in our DFT code, 6 runs (48 to 198 atoms): 21 to 563 s each on 16 vCPUs (AMD EPYC)."]}